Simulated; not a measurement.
{"film": "amorphous In–La oxide (In:La = 5:1)", "defect": "an oxygen vacancy", "series": "Oxygen vacancies in amorphous In–La oxide (In:La = 5:1), from site to site", "method": "Plane-wave PAW DFT in our DFT code, at the one k-point (¼, ¼, ¼) and at the film's own fixed lattice. r²SCAN found the structures, with the middle of a smooth cutoff at 330 eV in the searches and then at 540 eV. HSE06, DD-PBE0 and HISS are single points at those structures, at 510 eV. DD-PBE0 has 1/ε∞ = 0.245 of exact exchange, by the film's calculated ε∞, and HISS is a double range-separated hybrid. An even number of electrons was relaxed without spin, and then tested for a lower magnetic state in r²SCAN, but in the hybrids only at saddles with a narrow gap. \"HSE06, relaxed\" is no single point, but has each structure converged again in HSE06. At each charge DFT relaxed starting structures about the site, and for a full shell that stayed there a learned potential proposed more. The lowest form at the site was taken, which needn't be the lowest in the cell. Where hops were searched, it then settled, step by step, into any lower minimum that it reaches with its electrons kept, either over less than 0.2 eV or, if that minimum is no hop away, by a way no higher than its lowest hop. Values are for the settled form unless they say otherwise. A vacancy lies at that O site of the perfect film which is left over when all O are matched to those by the least movement, so it can move while trapped electrons stay on some of the same metals. An ionised one often settles at another site, and its main level then includes that move. Annealing, which wasn't done, would let an ionised one find lower sites and the glass close up further about it, and so raise its levels. Where no other start held two electrons, some moved metals or an O by 1 to 3 Å to make room for them, and how fast such a form arises is unknown. A formation energy has the Fermi level at the conduction edge, counts O from ½O₂ and H from ½H₂ at rest, and has Kumagai and Oba's correction for a charge's images. A level (q/q′) is the Fermi level at which those charges tie. Levels are counted from the same method's conduction edge in the perfect cell, with its atoms at rest, so a negative one is in the gap and a positive one in the band. That edge is at Γ, from a 2×2×2 mesh. Electrons that spread over more than a quarter of the atoms are the band's, and give no value. Atoms' shares and charges, lengths and harmonic wavenumbers are r²SCAN's. A free energy adds the ideal gas and three modes for each atom that comes or goes, and no other change in the film's vibrations or edges. To see whether the glass itself had relaxed, each full shell's form was undone, with any missing O put back in the best of up to 25 holes. A form one hop away wasn't, and may include such a gain. It's the end of one of the lowest few hops, and others may end lower. A metal counts as bonded to O and to H within 2.65 and 2.45 Å for In and 3.2 and 2.9 Å for La. A bond to O is broken or made if it passes that by 0.15 Å on both sides. Coordinates are in Å from the O, the vacant site, the H or the middle of two H.", "film's_making": "The film is modelled by 6 cubic and periodic cells of 150 atoms, with no surface and no hydrogen of their own. They're fully oxidised (In at +3, La at +3), so no cation dopes them, and they have no carriers. A learned potential cooled each from a melt, at 30 K/ps from 1,900 to 700 K, at no pressure. Its cations began mixed at random, and cells so small can't show whether they would separate. r²SCAN relaxed the cells to zero pressure, though a cube keeps a shear stress, mostly of 1 to 2 GPa, and aged them: it put a vacancy (neutral, and +2) or a proton at each O, or a hydride beside each metal atom, relaxed, undid that and relaxed again, and kept forms that were over 0.04 eV lower with no O–O or metal–metal bond. A wider search can still find lower ones. A sputtered or ALD film isn't made so, and its structure may differ.", "known_errors": "A random sample of defects was repeated, across some tens of amorphous oxides of In or Sn with various other cations. At the same structures, 34 r²SCAN levels differed in VASP by 0.03 eV, and 70 formation energies by 0.05 (root mean squares; 2 and 4% of the gap). From each method's conduction edge, 136 levels lay on average 0.53 eV higher in r²SCAN than in the RPA with G₀W₀'s edge, and 0.38 higher in HSE06 (20 and 14% of G₀W₀'s gap). DD-PBE0's and HISS's differed from the RPA's by 2 and 4% of it (root mean squares), though their gaps are 19 and 23% wider. None of those was a one-electron level, or that of a hydroxyl's own search. The following tests are of the same methods in amorphous In–Ga–Zn oxides, and not in this film. At 34 sites r²SCAN's search was repeated with twice the effort and another seed. Of their 60 forms, 49 kept their energy within 0.05 eV. Seven came out lower, by up to 0.4 eV (about 30% of r²SCAN's gap), and four higher, by up to 0.75. Forms in five compositions were relaxed again in cells eight times as large, in r²SCAN at the lower cutoff and with no new search. Some bare vacancies then gave their electrons to the band, and fell by 0.4 to 1.5 eV (30% of r²SCAN's gap or more), so the small cell can hold forms that a film wouldn't. They were all three neutral ones whose filled level lay within 0.3 eV of the conduction edge, three of 13 from there to 0.7, and seven of nine at +1 within 0.6, but none of 13 deeper forms. With electrons kept at the defect, 39 levels moved by 0.05 eV (root mean square; 4% of that gap), and 81 formation energies by 0.06, but 20 others, in which more than five atoms move over 0.5 Å, by 0.18 (15%). Where the ionised vacancy barely stays at its site, how far it settles depends on the search. ", "lab_check": "Nothing that this method gives for defects in this film has been checked against measurements. Against six measured amorphous oxides with Sn or Mg, HSE06's gaps were on average 31% too narrow, and HISS's and DD-PBE0's 12 and 15% off (root mean squares). What follows is of the same method in oxides of In, Ga and Zn alone. We found no measured thermodynamic level or formation energy of this defect in an amorphous film, so those and their trends with composition are unchecked. In crystalline ZnO, each method makes the vacancy deep, with no stable +1 charge, as is observed. Its filled level's depth there was 32% (1.0 eV) less than its absorption peak's energy in HSE06, which misses our bar of 0.8 eV, and 9 to 11% less in DD-PBE0 and HISS. With no bar set, 53 neutral vacancies' filled levels in amorphous InGaZnO₄ were compared with the mean optical depths of states in two sorts of transistor, which were put down to vacancies only by comparison with DFT. On average HSE06's were 17 and 31% too shallow, DD-PBE0's 36 and 13% too deep, and HISS's within 15%. HSE06's gap of amorphous InGaZnO₄ is 21% under measured ones, and DD-PBE0's and HISS's are 8 to 9% over.", "cell": {"atoms": "In50 La10 O90", "side_Å": 12.79, "film's_density_g/cm³": 6.82}, "site": "cell 2, site 79 (In3La), an O that was chosen at random, apart from its cell's others, but its defect then led to a lower form of the cell, in which it needn't be a typical one", "that_O_in_the_perfect_film": {"its_metals_(and_how_many_O_each_has)": "In at 2.13 Å (6 O), In at 2.14 Å (6 O), In at 2.18 Å (6 O), La at 2.40 Å (8 O)", "Bader_charge_e": -1.3, "electron's_potential_energy_over_the_mean_at_O_eV": -0.07, "atoms_within_3.5_Å_xyz": "O 0.00 0.00 0.00; In -0.50 1.95 0.70; In 0.70 0.02 -2.02; In -2.02 -0.74 -0.38; La 0.87 -1.56 1.60; O 0.19 2.16 -1.55; O -1.96 -1.03 1.69; O -1.19 -0.81 -2.42; O -2.57 1.41 0.17; O 2.76 -1.05 0.40; O 1.69 2.61 0.98; O -1.52 -2.88 -0.70; O 2.67 0.81 -1.91; O -1.07 1.63 2.82"}, "cell's_gap_eV": {"r²SCAN": 1.5, "HSE06": 2.4, "DD-PBE0": 3.06, "HISS": 3.24, "HSE06, relaxed": 2.47}, "calculated_static_permittivity_in_the_correction": 17.0, "charges": [{"charge": "+2", "starting_structures": "23, of which 23 went to another place or bonding", "has_settled_at_another_O_site": {"its_metals_(and_how_many_O_each_has)": "In at 2.12 Å (6 O), In at 2.15 Å (6 O), In at 2.17 Å (6 O), In at 2.50 Å (6 O)", "Bader_charge_e": -1.28, "electron's_potential_energy_over_the_mean_at_O_eV": 0.02}, "from_the_chosen_site_Å": 5.37, "film's_change": {"furthest_move": "O by 2.53 Å", "move_over_0.5_Å": "4 O", "bonds_broken": "5 In–O", "bonds_made": "5 In–O"}, "atoms_within_3.5_Å_xyz": "O -1.44 -0.27 -0.14; In -0.13 -1.93 0.36; O 1.94 -0.92 -0.25; In -0.69 0.05 -2.16; In 1.94 1.04 0.58; O 0.28 2.20 0.96; In -1.58 0.62 1.81; O -0.12 -0.86 2.37; O -0.61 2.25 -1.94; O -0.82 -2.50 -1.59; O 0.96 -0.88 -2.94; O 2.40 1.69 -1.64; O 2.54 -0.17 2.34; In -1.23 3.27 -0.19", "formation_energy_eV": {"r²SCAN": 2.63, "HSE06": 2.74, "DD-PBE0": 3.34, "HISS": 3.82, "HSE06, relaxed": 2.77}, "of_which_the_images'_correction_in_r²SCAN_eV": 0.32, "a_lower_form_one_hop_away": {"hop": "the vacancy moves", "barrier_in_r²SCAN_eV": 0.24, "formation_energy_eV": {"r²SCAN": 2.51, "HSE06": 2.62, "DD-PBE0": 3.22, "HISS": 3.66, "HSE06, relaxed": 2.69}}}, {"charge": "+1", "starting_structures": "3, of which 2 gave electrons to the conduction band", "trapped_electrons": {"of_the_highest_filled_level": "In with 4 O has 14% (and gains 0.30 e), In with 5 O has 14% (and gains 0.27 e), La with 6 O has 7% (and gains 0.09 e)", "closest_of_those_metals": "In–In at 3.27 Å, against 3.27 in the perfect film"}, "film's_change": {"furthest_move": "O by 2.69 Å", "move_over_0.5_Å": "3 O and 1 In", "bonds_broken": "4 In–O and 1 La–O", "bonds_made": "5 In–O"}, "trapped_electrons'_Kohn–Sham_level_eV": {"r²SCAN": -0.44, "HSE06": -0.82, "DD-PBE0": -1.43, "HISS": -1.2}, "formation_energy_eV": {"r²SCAN": 4.67, "HSE06": 4.56, "DD-PBE0": 4.87, "HISS": 5.26}, "of_which_the_images'_correction_in_r²SCAN_eV": 0.1}, {"charge": "0", "starting_structures": "36, of which 29 gave electrons to the conduction band", "trapped_electrons": {"of_the_highest_filled_level": "In with 5 O has 17% (and gains 0.59 e), In with 5 O has 10% (and gains 0.31 e), In with 5 O has 6% (and gains 0.21 e)", "closest_of_those_metals": "In–In at 3.07 Å, against 3.27 in the perfect film"}, "film's_change": {"furthest_move": "In by 0.54 Å", "move_over_0.5_Å": "1 In", "bonds_broken": "1 In–O"}, "atoms_within_3.5_Å_xyz": "In 0.77 -0.13 -1.49; In -0.49 1.95 0.74; In -2.03 -0.74 -0.39; La 0.87 -1.56 1.72; O 0.17 2.10 -1.43; O -1.73 -0.95 1.67; O -1.09 -0.79 -2.36; O 2.57 -0.85 0.29; O -2.56 1.39 0.19; O 1.72 2.60 1.01; O -1.54 -2.89 -0.70; O 2.65 0.81 -1.93; O -1.08 1.65 2.85; O 1.67 -1.87 -2.43", "trapped_electrons'_Kohn–Sham_level_eV": {"r²SCAN": -0.38, "HSE06": -0.76, "DD-PBE0": -1.37, "HISS": -1.06, "HSE06, relaxed": -0.92}, "formation_energy_eV": {"r²SCAN": 4.18, "HSE06": 3.99, "DD-PBE0": 4.01, "HISS": 4.58, "HSE06, relaxed": 3.98}}], "level_(+2/0)_from_the_conduction_edge_eV": {"r²SCAN": 0.77, "HSE06": 0.63, "DD-PBE0": 0.34, "HISS": 0.38, "HSE06, relaxed": 0.6}, "that_level_with_the_lower_forms_one_hop_away_eV": {"r²SCAN": 0.83, "HSE06": 0.69, "DD-PBE0": 0.4, "HISS": 0.46, "HSE06, relaxed": 0.65}, "stable_charge_at_the_conduction_edge,_before_any_hop": {"r²SCAN": "+2", "HSE06": "+2", "DD-PBE0": "+2", "HISS": "+2", "HSE06, relaxed": "+2"}, "those_methods_agree_on_it": true, "levels_with_every_charge_at_the_chosen_site_eV": {"(+1/0)": {"r²SCAN": -0.49, "HSE06": -0.57, "DD-PBE0": -0.86, "HISS": -0.67}}, "notes": ["Adding this defect and undoing it lowered the cell by 0.30 eV in r²SCAN, so the search began again from the lower cell, in which the chosen O may have moved, and all values are counted from that.", "At charge +1, in relaxed HSE06, the electrons lie in the conduction band, so there is no value.", "At charge +1, in r²SCAN, the highest filled level lies over the conduction edge or within 0.6 eV of it, so in a larger cell the band may take its electrons.", "At charge +1, the program warns of gap_may_close in relaxed HSE06.", "At charge +1, relaxing in HSE06 led to another structure, with a move of 2.6 Å, so that has no value.", "At charge 0, r²SCAN's search found a way under 0.2 eV high on which it gives electrons to the conduction band."], "note_on_the_runs": "A run of rough relaxations has up to four, with the time of all and the steps of the longest.", "run_times": ["rough r²SCAN relaxations of a search, in our DFT code, 47 runs (149 to 150 atoms): 61 to 1,845 s each on 4 vCPUs (AMD EPYC, Intel Xeon).", "relaxations with a learned potential, and not DFT, 2 runs (149 atoms): 5 to 6 s each on one shared H100.", "r²SCAN relaxation and single point, in our DFT code, 5 runs (149 to 150 atoms): 143 to 459 s each on 8 vCPUs (AMD EPYC, Intel Xeon).", "single points in HSE06, DD-PBE0, HISS, with the search for lower states, in our DFT code, 4 runs (149 to 150 atoms): 622 to 4,040 s each on 16 vCPUs (AMD EPYC, Intel Xeon).", "HSE06 relaxation and single point, in our DFT code, 3 runs (149 to 150 atoms): 359 to 589 s each on 16 vCPUs (AMD EPYC, Intel Xeon).", "HSE06 relaxation and single point, in our DFT code (149 atoms): 74 s on one H100.", "the molecule O₂ in each method, in our DFT code (2 atoms): 634 s on 8 vCPUs (Intel Xeon).", "r²SCAN force constants by finite differences, in our DFT code (150 atoms): 429 s on 8 vCPUs (Intel Xeon).", "single points in r²SCAN, HSE06, DD-PBE0, HISS, with the search for lower states, in our DFT code (150 atoms): 3,604 s on 32 vCPUs (Intel Xeon).", "single points in HSE06, with the search for lower states, in our DFT code (150 atoms): 40 s on one H100."]}